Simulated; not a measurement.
{"formula": "Cs2NaTlF6", "space_group": "Fm-3m", "property": "Seebeck coefficient against doping and temperature", "of": {"carriers": "holes"}, "method": {"name": "Boltzmann equation at a constant relaxation time, on HSE06's bands with spin–orbit coupling, as our own script fitted them to its levels and r²SCAN's", "program": "The DFT code and BoltzTraP2 26.3.1", "known_error": "In our only tests with gaps over 1 eV in r²SCAN, on three oxides and TiCoSb, whose gaps reach 2.2 eV, it fell short of all 14 measured coefficients, typically by a third."}, "notes": ["BoltzTraP2 interpolated the bands from 38 k-points that symmetry leaves distinct, and misses further points near the edges by about 2 meV.", "Each mass is that of one parabolic band with as many holes and the same conductivity or Seebeck coefficient.", "While one sign of carrier conducts, the coefficient depends on how the relaxation time changes with energy, and not on its length. The second set of values has scattering in proportion to the density of states, which in doped crystals missed measurements by more, nearly always falling short, and sometimes had the wrong sign.", "Doping only moves the Fermi level in the static crystal's bands, which is crude at 10²¹ per cm³. Phonon drag and polarons are left out, and whether the crystal can be so doped or so heated isn't calculated.", "The remaining notes are on the crystal's structure and ground state.", "The gap of a halide in r²SCAN is typically 25 to 35% too narrow, by our tests."], "caution": "Some of these results are doubtful; see the notes after them.", "values": {"net_doping_per_cm3": [1e+18, 1e+19, 1e+20, 1e+21], "seebeck_coefficient_microvolt_per_K": {"300 K": [836, 638, 440, 240], "600 K": [886, 688, 489, 290], "900 K": [904, 706, 508, 308]}, "seebeck_coefficient_with_scattering_by_density_of_states_microvolt_per_K": {"300 K": [885, 687, 489, 297], "600 K": [950, 752, 554, 354], "900 K": [954, 755, 557, 356]}, "conductivity_over_relaxation_time_1e18_per_ohm_m_s": {"300 K": [0.0027, 0.027, 0.27, 2.6], "600 K": [0.0021, 0.021, 0.21, 2.1], "900 K": [0.002, 0.02, 0.2, 2.0]}, "fermi_level_below_the_valence_band_top_eV": {"300 K": [-0.21, -0.15, -0.09, -0.03], "600 K": [-0.45, -0.33, -0.21, -0.09], "900 K": [-0.7, -0.52, -0.34, -0.16]}, "conductivity_mass_in_electron_masses": {"300 K": [10, 10, 10, 11], "600 K": [13, 13, 13, 13], "900 K": [14, 14, 14, 14]}, "seebeck_mass_in_electron_masses": {"300 K": [14, 14, 14, 14], "600 K": [10, 10, 10, 10], "900 K": [8.0, 8.0, 8.0, 7.8]}, "highest_power_factor_over_relaxation_time_1e10_W_per_m_K2_s": {"300 K": 15, "600 K": 18, "900 K": 19}, "doping_at_that_power_factor_per_cm3": {"300 K": 1e+21, "600 K": 1e+21, "900 K": 1e+21}, "seebeck_coefficient_at_that_power_factor_microvolt_per_K": {"300 K": 240, "600 K": 290, "900 K": 308}, "gap_of_these_bands_eV": 5.64}, "structure": {"cell": {"a": 8.99}, "sites": [["Cs", "8c", 0.25, 0.25, 0.25], ["Na", "4a", 0, 0, 0], ["Tl", "4b", 0.5, 0.5, 0.5], ["F", "24e", 0.2576, 0, 0]], "relaxed_in": "r²SCAN", "starting_structure": "a calculated one from the Materials Project"}, "ground_state": {"method": "r²SCAN", "program": "dft", "energy_above_hull_meV_per_atom": 0, "magnetic_order": "none"}, "notes_on_the_results": {"notes": ["The holes are so heavy that they may hop rather than move in bands, which the calculation assumes.", "The bands are r²SCAN's, corrected by a fit to HSE06's own levels at 36 k-points. Near the edges the fit misses a point that is left out of it by about 4 meV, on average.", "The bands have a gap of 5.64 eV, against a gap of 4.37 eV in r²SCAN with spin–orbit coupling.", "Within 0.3 eV of their top, the valence bands have maxima at Γ (one valley, shared by 2 bands).", "The highest power factor is sought among the dopings of 10¹⁷ to 10²¹ per cm³ that give the coefficient the carriers' own sign, and leave the Fermi level within 0.5 eV of the gap. At 300, 600 and 900 K it is still rising at one of those limits."]}, "run_times": {"this_property": ["r²SCAN+SOC single point with band energies, 2 runs (10 atoms, 4×4×4 k-mesh): 6 s (bands at 16 k-points) and 11 s (bands at 48 k-points) on 16 vCPUs (AMD EPYC).", "r²SCAN+SOC single point with band energies, 2 runs (10 atoms, 4×4×4 k-mesh): 10 s (bands at 2 k-points) and 12 s (bands at 4 k-points) on 4 vCPUs (AMD EPYC).", "Gaussian-process model of a hybrid's correction to the bands, 3 runs: 1 s each on 4 vCPUs, summing to 3 s.", "HSE06+SOC single point with band energies, 2 runs (10 atoms, 3×3×3 k-mesh, light settings): 37 s (bands at 10 k-points) and 48 s (bands at 22 k-points) on 16 vCPUs (AMD EPYC).", "BoltzTraP2, band interpolation and Boltzmann transport (10 atoms, 15 bands, 38 irreducible k-points): 7 s on 4 vCPUs (Intel Xeon).", "BoltzTraP2, band interpolation and search for valleys (10 atoms, 15 bands, 38 irreducible k-points): 3 s on 4 vCPUs (AMD EPYC).", "Together these used 30 vCPU-minutes."]}}